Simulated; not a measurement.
{"formula": "Ca3Fe3SbSi2O14", "space_group": "P321", "property": "band gap", "method": {"name": "HSE06, without phonons or spin–orbit coupling, but for the values that name the coupling", "program": "dft", "known_error": "In our tests on 44 magnetic insulators of 3d metals, HSE06 missed the measured gap, mostly an edge of absorption, by 0.7 eV on average, and was usually too wide."}, "notes": ["The least direct gap is taken within one spin.", "HSE06's band edges were sought on its k-mesh, at points where the ground state's bands lie at or near their edges, and where its own levels pointed to a narrower gap. So a place that symmetry doesn't fix is usually taken from those bands, and is only rough.", "Excitations within a partly filled d shell can absorb light far below this gap.", "That is with the moments along c, and is only an estimate, since a magnet's band edges may be other states in the two methods.", "Coordinates of k are in the reciprocal axes of the conventional cell.", "The remaining notes are on the crystal's structure and ground state.", "r²SCAN+U can choose the wrong magnetic order, or give one to a crystal that really has none."], "caution": "The crystal's structure or ground state is in some doubt; see the notes after the results.", "structure": {"cell": {"a": 8.125, "c": 5.078}, "sites": [["Ca", "3e", 0.4268, 0, 0], ["Fe", "3f", 0.7499, 0, 0.5], ["Sb", "1a", 0, 0, 0], ["Si", "2d", "1/3", "2/3", 0.4467], ["O", "2d", "1/3", "2/3", 0.762], ["O", "6g", 0.0784, 0.2227, 0.7673], ["O", "6g", 0.1548, 0.6766, 0.3099]], "relaxed_in": "r²SCAN+U (U = 2.5 eV on Fe)", "starting_structure": "a calculated one from the Materials Cloud three-dimensional crystals database, as copied in the data set Massive Atomic Diversity"}, "values": {"band_gap_eV": 4.07, "gap_type": "between opposite spins", "valence_top_at": "L", "conduction_bottom_at": "Γ", "least_direct_gap_eV": 4.26, "least_direct_gap_at": "near k = (0.33, 0, 0)", "band_gap_with_spin_orbit_eV": 4.07, "sizes_of_the_largest_moments_within_atomic_spheres_μB": {"Fe": 3.88, "O": 0.15}}, "ground_state": {"method": "r²SCAN+U", "program": "dft", "energy_above_hull_meV_per_atom": 42, "band_gap_eV": 3.02, "band_gap_with_spin_orbit_eV": 3.01, "magnetic_order": "ferrimagnetic", "kind_of_order_is_decided_in_this_method": false}, "notes_on_the_results": {"notes": ["The valence top is in the majority spin, and the conduction bottom in the other.", "Spin–orbit coupling doesn't change the gap in r²SCAN+U on this structure, and so is taken not to change HSE06's.", "The remaining notes are on the crystal's structure and ground state.", "The magnetic order is undecided, since most of the net moment is that of Fe spins, alone or in chains or layers, on which the other spins' couplings largely cancel, and no order was obtained that differs only in that these alternate.", "A non-collinear magnetic order, of which none was calculated, is likely to be lower."]}, "run_times": {"this_property": ["HSE06 single point with band energies (23 atoms, 36 k-points, bands at 4 k-points, spin-polarised): 2.0 min on 16 vCPUs (AMD EPYC)."]}}